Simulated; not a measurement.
{"material": "A free film of polar orthorhombic (Pmn2₁) HfO2 with (010) faces, 6 layers of cations thick, at its crystal's own lattice, with 2 × (H2O taken up) on each face of the cell", "series": ["A free film of HfO2 with faces that come from the fluorite cube's {100}, 6 layers of cations thick, at its crystal's own lattice, with 2 × (H2O taken up) on each face of the cell. What changes is the phase and its face.", "A free film of polar orthorhombic (Pmn2₁) HfO2 with (010) faces, 6 layers of cations thick, at its crystal's own lattice, with both faces ended alike. What changes is the ending.", "A free film of polar orthorhombic (Pmn2₁) HfO2 with (010) faces, 6 layers of cations thick, at its crystal's own lattice, with n × (H2O taken up) on each face of the cell. What changes is the number n."], "method": "Plane-wave PAW DFT in VASP 6.6.1, with static nuclei and a 600 eV cutoff, on a neutral periodic film of Hf12O28H8 with 14 Å of vacuum and a dipole correction. It was cut from the crystal's r²SCAN+rVV10 structure (indexed on a cell of 3.406, 5.131 and 3.787 Å at 90.0°, 90.0° and 90.0°), with a face of 5.093 × 5.093 Å at 96.1°. Energies are on a 2×2 k-mesh that is shifted off Γ. Levels are on a 2×2 one with Γ, which can miss a band's edge, and so are HSE06's energies, as differences from r²SCAN+rVV10's. One-shot HSE06 is HSE06's energy and levels on r²SCAN+rVV10's orbitals, without self-consistency. There is no vibrational energy, substrate or electrode. The learned potential PET-MAD, with an electrostatic term of ours, relaxed 801 arrangements of a face on 2 cuts of the crystal, with the inside held, and then 62 whole films. With its steps, r²SCAN+rVV10 relaxed 7 structures, and this is the lowest that keeps the phase. The others ended +0.00, +0.39, +0.44, +0.49, +0.53 and +0.54 eV from it. No larger cell was searched, and no other phase unless the film fell into it. Every atom was free, with no symmetry. The other functionals' values are single points on that structure and on its crystal's. By our own marks, a film keeps its phase if at most a twentieth of its middle layers' bonds break, as few are new, and as vectors they lie within 0.35 Å of the crystal's on average. A bond that moves by over 1.2 Å counts as broken.", "known_errors": ["r²SCAN+rVV10's adsorption energies of water, with no vibrations, against 10 heats measured on oxides' powders: 39% off on average (our mark is 25%), and 10 are too large in size; the changes between them are 59% off (mark 50%), and 26 of 33 go the right way. This missed our marks.", "r²SCAN+rVV10's adsorption energies of water and ammonia, with no vibrations, against 6 from thermal desorption off single faces of TiO2 and MgO: 24% off on average (our mark is 25%), and 5 are too large in size; the changes between them are 40% off (mark 50%), and 6 of 6 go the right way. This met our marks.", "r²SCAN+rVV10's surface energies with water, against 7 measured on powders: 62% off on average (our mark is 25%), and 0 are too large in size; the changes between them are 92% off (mark 50%), and 13 of 17 go the right way. This missed our marks.", "The crystals' ionisation energies in HSE06, one-shot or self-consistent, against 9 from photoemission on oxides and GaN: 7% off on average (our mark is 10%), and 3 are too large in size; the changes between them are 71% off (mark 50%), and 24 of 27 go the right way. This missed our marks.", "A search with twice the effort, from another seed, found a lower form, by over 0.02 J/m², in 3 of 34 films with an ending or moved ions that keep their phase. The largest gain was 0.09 J/m², or 8% of their mean surface energy.", "The records give the forms so found, but a film with no such start may have missed as much.", "With hydrogen on the faces, the levels depend on which of several nearly tied arrangements is lowest. In 33 of our first 94 watered films with several forms, those within 0.1 eV of each other differed by over 0.5 eV in the vacuum's step, and by up to 1.9 eV, or 30% of an ionisation energy.", "In PBEsol, Quantum ESPRESSO's energies for each area differ from VASP's by 1.1% on average, in 82 of our bare films.", "On average over the 348 of our bare HfO2 films that had both, one-shot HSE06 differs from self-consistent HSE06 by 0.3% in the energy for each area, +0.05 eV (+0.6%) in the ionisation energy and +0.13 eV (+2.5%) in the gap.", "Another code, our DFT code, with its own PAW files, puts the polar, antipolar and tetragonal crystals' r²SCAN+rVV10 energies over the monoclinic's within 2.1 meV per cation of VASP's, and within 3.5%."], "thickness_at_the_crystal's_density_nm": 1.54, "r²SCAN+rVV10_phase": "Of the 44 bonds that its middle has as cut, it has broken 0, and it has made 0 new. As vectors they lie 0.05 Å from the crystal's. The coordination there is 6.7. So it keeps its phase.", "energies": {"about": "The film's energy over that of its crystal and the gases, for the area of its two faces, so it's their mean. The cell takes up 4 H2O, as free molecules at 0 K.", "surface_energy_J_per_m2": {"r²SCAN+rVV10": -0.064, "r²SCAN": -0.116, "PBEsol": -0.15, "LDA": -0.474, "one-shot HSE06": -0.019, "HSE06": -0.023}, "the_compound's_usual_phase": "monoclinic (P2₁/c)", "the_film's_energy_over_that_phase's_crystal_and_the_gases_meV_per_cation": {"r²SCAN+rVV10": 92.7, "r²SCAN": 94.0, "PBEsol": 74.8, "LDA": -26.2, "one-shot HSE06": 131.2, "HSE06": 129.3}, "its_own_crystal's_part_of_that_meV_per_cation": {"r²SCAN+rVV10": 109.9, "r²SCAN": 125.0, "PBEsol": 115.1, "LDA": 101.0, "one-shot HSE06": 136.2, "HSE06": 135.6}, "coverage": "7.75 × (H2O taken up) per nm²", "energy_of_the_change_from_the_bare_film_eV": {"for": "each (H2O taken up)", "r²SCAN+rVV10": -1.109, "r²SCAN": -0.931, "PBEsol": -0.926, "LDA": -1.413, "one-shot HSE06": -0.72, "HSE06": -0.723, "methods_agree_on_the_sign": "yes"}}, "r²SCAN+rVV10_stress": {"about": "The film's stress beyond its crystal's, as the mean of its two faces. It's positive where a face would shrink, and x is along the cell's first axis.", "surface_stress_N_per_m": {"xx": -3.57, "yy": -3.0, "xy": 2.29}}, "r²SCAN+rVV10_polarisation": {"cations'_mean_shift_against_the_anions_along_x_y_and_the_normal_A": {"in_the_crystal": [0.233, -0.21, 0.0], "in_the_film's_middle": [0.236, -0.212, 0.0]}, "about_that_shift": "The film's is the crystal's, plus the mean change in each middle cation's offset from the centre of the 8 anions that are its nearest in the unstrained crystal.", "that_shift_in_the_middle_along_the_crystal's_as_percent_of_it": 101}, "levels_eV": {"the_top's_vacuum_over_the_bottom's": {"r²SCAN+rVV10": 0.0, "r²SCAN": 0.0, "PBEsol": 0.0, "LDA": 0.0, "HSE06": 0.0}, "about_the_edges": "Against the vacuum beside each face. The film's own edges are its last filled and first empty levels, wherever in the film they lie. The crystal's edges are those of the bulk, placed by the mean potential at the middle layers' cations, so they leave out surface states and confinement. The levels' k-mesh misses the film's lowest empty level, so its electron affinity and gap aren't given. The levels' k-mesh misses the crystal's lowest empty level, so its electron affinity and gap aren't given.", "the_film's_own_edges": {"r²SCAN+rVV10": {"top": {"ionisation_energy": 5.85}, "bottom": {"ionisation_energy": 5.85}}, "one-shot HSE06": {"top": {"ionisation_energy": 6.66}, "bottom": {"ionisation_energy": 6.66}}, "HSE06": {"top": {"ionisation_energy": 6.65}, "bottom": {"ionisation_energy": 6.65}}}, "the_crystal's_edges": {"r²SCAN+rVV10": {"top": {"ionisation_energy": 5.99}, "bottom": {"ionisation_energy": 5.99}}, "one-shot HSE06": {"top": {"ionisation_energy": 6.75}, "bottom": {"ionisation_energy": 6.75}}, "HSE06": {"top": {"ionisation_energy": 6.76}, "bottom": {"ionisation_energy": 6.77}}}, "change_in_the_crystal's_ionisation_energy_from_the_bare_film_as_the_faces'_mean": {"r²SCAN+rVV10": -2.48, "one-shot HSE06": -2.48, "HSE06": -2.49, "methods_agree_on_the_sign": "yes"}}, "r²SCAN+rVV10_structure": {"about": "Coordinations are Hoppe's effective ones, with their weighted bond lengths. An anion's charge is Bader's, with its hydrogens'. A face's anions are those down to 1.2 Å under its outer layer of cations.", "space_group_within_0.05_A": "P1", "its_cut_leaves_two_like_faces": true, "the_crystal": {"coordination": 6.7, "bond_A": 2.128, "bader_charge_e": 2.66, "anions": ["4 O on 3 cations at 2.09 Å, -1.31 e", "4 O on 4 cations at 2.19 Å, -1.34 e"]}, "layers_of_cations_from_the_top": {"coordination": [6.8, 6.7, 6.7, 6.7, 6.7, 6.8], "bond_A": [2.118, 2.126, 2.127, 2.127, 2.126, 2.118], "bader_charge_e": [2.67, 2.65, 2.66, 2.66, 2.65, 2.67]}, "spacings_between_them_A": [2.645, 2.427, 2.696, 2.427, 2.645], "their_changes_from_the_crystal's_percent": [-1.9, -0.3, 0.0, -0.3, -1.9], "each_face's_anions_and_any_foreign_ones_inside": {"top": ["2 O on 3 cations at 2.10 Å, -1.31 e", "1 OH on 1 cation at 2.07 Å, -0.69 e", "3 OH on 2 cations at 2.13 Å, -0.67 e"], "bottom": ["2 O on 3 cations at 2.10 Å, -1.31 e", "1 OH on 1 cation at 2.07 Å, -0.69 e", "3 OH on 2 cations at 2.13 Å, -0.67 e"]}, "cell_A": [[5.093, 0.0, 0.0], [-0.539, 5.065, 0.0], [0.0, 0.0, 32.3]], "fractional_positions": {"H": "0.3908 0.5627 0.7834; 0.6864 0.0599 0.7545; 0.3301 0.9707 0.7476; 0.0473 0.6212 0.7422; 0.8797 0.9560 0.2577; 0.5331 0.6709 0.2526; 0.4401 0.3135 0.2454; 0.9424 0.6143 0.2166", "O": "0.4005 0.6555 0.7574; 0.7754 0.2069 0.7395; 0.2876 0.1202 0.7308; 0.9176 0.6800 0.7233; 0.6184 0.7981 0.6705; 0.2277 0.3631 0.6668; 0.7376 0.2762 0.6536; 0.1442 0.8495 0.6427; 0.7497 0.7300 0.5884; 0.2723 0.2444 0.5868; 0.7663 0.2387 0.5725; 0.2591 0.7381 0.5700; 0.6845 0.8186 0.5113; 0.1864 0.3147 0.5102; 0.6863 0.3152 0.4896; 0.1847 0.8183 0.4891; 0.7619 0.7417 0.4302; 0.2650 0.2368 0.4275; 0.2564 0.7296 0.4130; 0.7723 0.2518 0.4120; 0.6519 0.8578 0.3574; 0.2258 0.2653 0.3465; 0.1372 0.7760 0.3330; 0.7048 0.3829 0.3297; 0.8202 0.0861 0.2765; 0.3839 0.7128 0.2695; 0.2937 0.2254 0.2606; 0.8490 0.6036 0.2425", "Hf": "0.5411 0.4604 0.7073; 0.9772 0.0323 0.6902; 0.5088 0.9818 0.6176; 0.0249 0.4897 0.6162; 0.5186 0.4844 0.5419; 0.0142 0.9879 0.5417; 0.5134 0.9877 0.4585; 0.0185 0.4840 0.4581; 0.0118 0.9777 0.3838; 0.5207 0.4930 0.3825; 0.4695 0.0250 0.3099; 0.0414 0.4612 0.2927"}}, "notes_on_the_results": {"doubts": ["It lies on another cut of the crystal than the one that breaks the fewest bonds, on which it ended higher or left its phase. Like films may lie on either cut, and a difference between them can be mainly due to that.", "The bare film that its change counts from lies on another cut of the crystal, so that change includes rearranging the film from one cut to the other."]}, "run_times": ["a crystal's r²SCAN+rVV10 relaxation in VASP, with steps from PET-MAD (12 atoms): 437 s on 8 vCPUs (AMD EPYC).", "a search of the faces with the learned potential PET-MAD, 7 runs (36 to 48 atoms): 180 to 340 s each on 16 vCPUs (AMD EPYC, Intel Xeon).", "a film's r²SCAN+rVV10 relaxation in VASP, with steps from PET-MAD, 8 runs (36 to 48 atoms): 370 to 1,030 s each on 16 vCPUs (AMD EPYC, Intel Xeon).", "relaxations with the learned potential PET-MAD, 5 runs (36 to 48 atoms): 25 to 46 s each on 8 vCPUs (AMD EPYC, Intel Xeon).", "a film's single points in VASP, in r²SCAN+rVV10, r²SCAN, PBEsol and the LDA, with Bader's charges by critic2, 2 runs (36 to 48 atoms): 500 to 575 s each on 16 vCPUs (AMD EPYC, Intel Xeon).", "a film's one-shot HSE06 single point in VASP, after one in r²SCAN+rVV10, 2 runs (36 to 48 atoms): 307 to 431 s each on 16 vCPUs (AMD EPYC).", "a film's HSE06 single point in VASP, after one in r²SCAN+rVV10, 2 runs (36 to 48 atoms): 1,891 to 1,962 s each on 32 vCPUs (AMD EPYC).", "a crystal's single points in VASP, in r²SCAN+rVV10, r²SCAN, PBEsol and the LDA, with Bader's charges by critic2, 2 runs (12 atoms): 183 to 302 s each on 8 vCPUs (AMD EPYC).", "a crystal's one-shot HSE06 single point in VASP, after one in r²SCAN+rVV10, 3 runs (12 atoms): 73 to 155 s each on 8 vCPUs (AMD EPYC, Intel Xeon).", "a crystal's HSE06 single point in VASP, after one in r²SCAN+rVV10 (12 atoms): 476 s on 16 vCPUs (AMD EPYC).", "a crystal's HSE06 single point in VASP, after one in r²SCAN+rVV10, 2 runs (12 atoms): 583 to 634 s each on 32 vCPUs (AMD EPYC).", "a crystal's r²SCAN+rVV10 relaxation in VASP, with steps from PET-MAD (12 atoms): 473 s on 16 vCPUs (AMD EPYC).", "a crystal's single points in VASP, in r²SCAN+rVV10, r²SCAN, PBEsol and the LDA, with Bader's charges by critic2 (12 atoms): 176 s on 16 vCPUs (AMD EPYC).", "a molecule's r²SCAN+rVV10 relaxation in VASP, and its single points in the other functionals (3 atoms): 457 s on 16 vCPUs (AMD EPYC)."]}